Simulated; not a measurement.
{"formula": "SiTe2", "space_group": "I-42d", "property": "Bader charges", "method": {"name": "r²SCAN+rVV10, with Bader's analysis of the density", "program": "our DFT code", "known_error": "In our tests on over 100 crystals, our DFT code's and VASP's mean charges of an element differed by 0.01 e in the median, and by about 0.3 e at most, in perchlorates, where our DFT code's match a calculation with all the electrons."}, "notes": ["A Bader charge is not an oxidation state: in a salt it's usually smaller, and in an alloy it also counts how the atoms share the space.", "Our own script averages the atoms' charges, and gives any maximum of the density on a bond between two like atoms of a non-metal or metalloid to those atoms.", "The values leave out spin–orbit coupling.", "The remaining notes are on the crystal's structure and ground state.", "Without spin–orbit coupling, a narrow gap in r²SCAN+rVV10 of a compound of Sb, Te, Hg or Tl can be too wide as well as too narrow.", "With spin–orbit coupling a gap in r²SCAN+rVV10 is usually too narrow, so it needn't be nearer the real one than the gap without."], "structure": {"cell": {"a": 6.337, "c": 9.912}, "sites": [["Si", "4a", 0, 0, 0], ["Te", "8d", 0.2403, 0.25, 0.125]], "relaxed_in": "r²SCAN+rVV10", "starting_structure": "a calculated one from the Open Quantum Materials Database"}, "values": {"mean_charges_e": {"Si": 0.86, "Te": -0.43}, "mean_basin_volumes_Å3": {"Si": 16.2, "Te": 41.6}}, "ground_state": {"method": "r²SCAN+rVV10", "program": "our DFT code", "energy_above_hull_meV_per_atom": 3, "magnetic_order": "none"}, "run_times": {"this_property": ["Our DFT code, r²SCAN+rVV10 single point with Bader charges (6 atoms, 200 k-points): 24 s on 4 vCPUs (AMD EPYC)."]}}